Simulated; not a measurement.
{"formula": "TiP2O7", "space_group": "P2_1", "property": "Bader charges", "method": {"name": "r²SCAN, with Bader's analysis of the density", "program": "our DFT code", "known_error": "In our tests on over 100 crystals, our DFT code's and VASP's mean charges of an element differed by 0.01 e in the median, and by about 0.3 e at most, in perchlorates, where our DFT code's match a calculation with all the electrons."}, "notes": ["Sites are numbered by element in the order of the structure's list, and are given only where an element's atoms differ by 0.05 e or more.", "A Bader charge is not an oxidation state: in a salt it's usually smaller, and in an alloy it also counts how the atoms share the space.", "Our own script averages the atoms' charges, and gives any maximum of the density on a bond between two like atoms of a non-metal or metalloid to those atoms.", "The remaining notes are on the crystal's structure and ground state.", "In a wide-gap oxide of Ti, V, Nb, Ta, Mo or W, the gap in r²SCAN is typically 0 to 15% below the measured edge of absorption, by our tests."], "values": {"mean_charges_e": {"Ti": 2.48, "P": 3.9, "O": -1.47}, "charges_of_unlike_sites_e": {"O1": -1.47, "O2": -1.45, "O3": -1.44, "O4": -1.45, "O5": -1.59, "O6": -1.44, "O7": -1.45}, "mean_basin_volumes_Å3": {"Ti": 6.8, "P": 2.8, "O": 16.0}}, "structure": {"cell": {"a": 4.854, "b": 8.003, "c": 7.004, "beta": 105.71}, "sites": [["Ti", "2a", 0.2134, 0, 0.2304], ["P", "2a", 0.2412, 0.7401, 0.6129], ["P", "2a", 0.3899, 0.3157, 0.0039], ["O", "2a", 0.0219, 0.1849, 0.3277], ["O", "2a", 0.1495, 0.442, 0.9517], ["O", "2a", 0.1611, 0.847, 0.4276], ["O", "2a", 0.2815, 0.1399, 0.02], ["O", "2a", 0.4205, 0.8648, 0.779], ["O", "2a", 0.4191, 0.8238, 0.1353], ["O", "2a", 0.4335, 0.5932, 0.5983]], "relaxed_in": "r²SCAN", "starting_structure": "a calculated one from the Materials Project"}, "ground_state": {"method": "r²SCAN", "program": "our DFT code", "energy_above_hull_meV_per_atom": 10, "magnetic_order": "none"}, "notes_on_the_results": {"notes": ["The basins leave out 5% of the cell, where the density is under 0.001 electrons per bohr³.", "The remaining notes are on the crystal's structure and ground state.", "The crystal lies 10 meV per atom above another structure of this formula, one built by analogy with a form of TiAs₂O₇, in space group P2_1/c."]}, "run_times": {"this_property": ["Our DFT code, r²SCAN single point with Bader charges (20 atoms, 144 k-points): 18 s on 16 vCPUs (AMD EPYC)."]}}